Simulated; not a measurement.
{"formula": "BaCaPb", "space_group": "Pnma", "property": "electronic permittivity and Born charges", "method": {"name": "HSE06 perturbation theory, with the ions held, on the structure from r²SCAN", "program": "dft", "known_error": "In our tests of HSE06 on 19 crystals without moments, the electronic permittivity was typically 2% from the measured one, and at worst 35% too low."}, "notes": ["The structure's stability wasn't tested in HSE06.", "The remaining notes are on the crystal's structure and ground state.", "The ground state's two gaps alone don't show whether spin–orbit coupling has inverted the bands.", "Without spin–orbit coupling, the gap in r²SCAN of a compound of Pb, Bi or Po can be far wider than the real one, as it is in PbTe and Bi₂Te₃.", "With spin–orbit coupling a gap in r²SCAN is usually too narrow, unless the bands are inverted, so it needn't be nearer the real one than the gap without."], "caution": "Some of these results are doubtful; see the notes after them.", "structure": {"cell": {"a": 8.955, "b": 5.354, "c": 9.745}, "sites": [["Ba", "4c", 0.0208, 0.25, 0.1816], ["Ca", "4c", 0.144, 0.25, 0.5724], ["Pb", "4c", 0.2758, 0.25, 0.8927]], "relaxed_in": "r²SCAN", "starting_structure": "a calculated one from the Materials Project"}, "values": {"electronic_permittivity": null, "refractive_index": null, "principal_refractive_indices": null, "birefringence": null, "reflectance_below_the_gap": null, "electronic_polarisability_Å3_per_formula_unit": null, "electronic_permittivity_tensor": null, "born_charges_e": null}, "ground_state": {"method": "r²SCAN", "program": "dft", "energy_above_hull_meV_per_atom": 0, "magnetic_order": "none"}, "notes_on_the_results": {"notes": ["The numbers that follow are only as calculated, and are too unsure to count as results. The response to a field didn't converge with the k-points of our usual mesh, and no finer one was run.", "Electronic permittivity ε∞, with the ions held: 14.72 along a, 13.63 along b and 13.95 along c, with a mean of 14.10. Well below the gap and above the vibrations, the mean gives a refractive index of 3.755, and the birefringence is 0.145.", "Born charges in e, as means over directions: Ba +2.36 (principal values +2.07, +2.45 and +2.55), Ca +1.53 (principal values +1.37, +1.51 and +1.70), Pb −3.89.", "Where the gap without exact exchange is narrow or closed, as it is here, HSE06's electronic permittivity can be far off.", "Spin–orbit coupling may invert the bands, and these values, which leave it out, could then be far off."]}, "run_times": {"this_property": ["HSE06 single point (12 atoms, 24 k-points): 27 s on 16 vCPUs (Intel Xeon).", "HSE06 DFPT permittivity and Born charges with their ground state (12 atoms, 24 k-points): 29 min on 32 vCPUs (Intel Xeon).", "Together these used 16 vCPU-hours."]}}